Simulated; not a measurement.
{"formula": "UO2Cl2", "space_group": "Pnma", "property": "point defect", "of": {"defect": "Se on Cl's site"}, "method": {"name": "r²SCAN supercell at one k-point, searched from several starting structures in PBEsol, corrected for its size, and set against HSE06's band edges", "program": "VASP 6.6.1, with our DFT code for the band edges and the permittivity, and pydefect 0.10.1 for the correction", "known_error": "Twenty-four acceptors' levels were 0.26 eV from measured ones on average, and mostly too deep; formation energies were 0.5 eV off for Schottky and Frenkel pairs, nearly all in halides, and a like calculation of neutral oxygen vacancies was 0.8 eV off."}, "notes": ["Charges from +3 to −1 were calculated, in a supercell of 60 atoms whose images lie 10.3 Å apart. There, at one mean-value k-point, away from Γ, VASP relaxed 17 defect structures with PBEsol, and then, with r²SCAN, the best at each charge that the defect held. A relaxation stops, often at its first step in the second functional, once it is predicted to gain under 4 meV more in the first or 8 meV in the second, and that gain is counted. One that runs out of steps may have up to 50 meV left. The size correction (after Kumagai and Oba) uses a static permittivity of 5.3 to 14.3 by axis.", "The band edges are HSE06's, by our DFT code, 3.4 eV apart. Aligned by the mean electrostatic potential, HSE06's valence-band top lies 0.46 eV below r²SCAN's, and its conduction-band bottom 0.84 eV above r²SCAN's, whose gap is 2.14 eV with the supercell's settings. These values leave out spin–orbit coupling, which narrows the ground state's gap by 0.34 eV. Unless it is said below, a deep level stays put while those edges move, so its depth changes by that edge's shift.", "Only the nearest neighbours are listed, so longer bonds may be left out.", "The remaining notes are on the crystal's structure and ground state.", "Where empty 5f levels set the gap, that in r²SCAN can be far narrower than a hybrid functional's, and we haven't tested it against measurement.", "With spin–orbit coupling a gap in r²SCAN is usually too narrow, so it needn't be nearer the real one than the gap without."], "caution": "Some of these results are doubtful; see the notes after them.", "structure": {"cell": {"a": 5.792, "b": 8.471, "c": 8.79}, "sites": [["U", "4c", 0.0665, 0.25, 0.0699], ["O", "4c", 0.2999, 0.25, 0.9449], ["O", "4c", 0.3334, 0.25, 0.2908], ["Cl", "8d", 0.1824, 0.558, 0.1256]], "relaxed_in": "r²SCAN", "starting_structure": "a measured one from the Crystallography Open Database"}, "values": {"stable_charges": null, "transition_levels": null, "formation_energy_with_fermi_level_at_valence_band_top_eV": null, "formation_energy_with_fermi_level_in_mid_gap_eV": null}, "ground_state": {"method": "r²SCAN", "program": "our DFT code", "energy_above_hull_meV_per_atom": 0, "magnetic_order": "none"}, "notes_on_the_results": {"notes": ["The defect's levels aren't settled, since at a charge of +1 a run didn't finish or didn't settle.", "The study goes on without counting those runs of the defect, so none of the numbers below is settled. As the Fermi level rises through the gap, the defect's charge goes from +3 to +2, then +1, then 0, then −1. (+3/+2) lies 1.01 eV above the valence-band top and 2.42 eV below the conduction-band bottom. (+2/+1) lies 1.07 eV above the valence-band top and 2.36 eV below the conduction-band bottom. (+1/0) lies 1.98 eV above the valence-band top and 1.45 eV below the conduction-band bottom. (0/−1) lies 2.35 eV above the valence-band top and 1.08 eV below the conduction-band bottom. A missing state could only deepen the acceptor level.", "At a charge of −1, it has 2 U at 2.74 Å, 4 O at 3.18 to 3.33 Å and 2 Cl at 3.28 Å, where Cl had 2 U at 2.74 to 2.77 Å, 4 O at 3.11 to 3.29 Å and 2 Cl at 3.21 to 3.25 Å. At a charge of 0, with one unpaired electron and 71% of the atoms' spin on one Se, it has 2 U at 2.85 to 2.90 Å, 5 O at 3.01 to 3.34 Å and 3 Cl at 3.18 to 3.33 Å, where Cl had 2 U at 2.74 to 2.77 Å, 5 O at 3.11 to 3.38 Å and 2 Cl at 3.21 to 3.25 Å, and lies 0.4 Å off the site. At a charge of +1, it has 2 Cl at 2.46 to 2.52 Å, 1 U at 2.93 Å and 2 O at 3.22 to 3.27 Å, where Cl had 2 U at 2.74 to 2.77 Å, 4 O at 3.11 to 3.29 Å and 2 Cl at 3.21 to 3.25 Å (of which 1 U is now 3.07 Å away, 2 O are now 3.58 to 3.67 Å away and 1 Cl is now 3.53 Å away), and lies 0.3 Å off the site, and one Cl atom has moved 1.2 Å towards the defect's site. At a charge of +2, with one unpaired electron and 71% of the atoms' spin on one Se, it has 2 Cl at 2.26 to 2.56 Å and 3 O at 3.19 to 3.35 Å, where Cl had 2 U at 2.74 to 2.77 Å, 4 O at 3.11 to 3.29 Å and 2 Cl at 3.21 to 3.25 Å (of which 2 U are now 3.00 to 3.27 Å away, 1 O is now 3.57 Å away and 1 Cl is now 3.51 Å away), and one Cl atom has moved 1.3 Å towards the defect's site. At a charge of +3, it has 2 O at 1.85 to 3.30 Å and 3 Cl at 2.18 to 3.31 Å, where Cl had 2 U at 2.74 to 2.77 Å, 4 O at 3.11 to 3.29 Å and 2 Cl at 3.21 to 3.25 Å (of which 2 U are now 3.49 to 3.76 Å away and 2 O are now 3.55 to 4.48 Å away), and lies 1.5 Å off the site, and one Cl atom has moved 1.1 Å towards the defect's site.", "Formation energy, not settled: 1.56 eV with the Fermi level in mid-gap (−2.25 eV at the valence-band top and 0.74 eV at the conduction-band bottom), with chemical potentials, counted from the elements at 0 K, of 0.00 eV for Se and −0.77 eV for Cl, in equilibrium with elemental Se and solid UO₂Cl (structure by analogy). By these energies the crystal can't form from Cl₂ and O₂ at 1000 K and 1 bar (−1.20 eV for Cl and −1.10 eV for O), so the growth that needs the least of those gases is taken, whether or not it is the best. Where the energy is below zero, the defect would form until it had moved the Fermi level.", "At a charge of −1 the defect can capture a hole from the valence-band top, which frees 2.35 eV. Its luminescence isn't settled, since its levels aren't, so these numbers are only for information. The atoms then move, by 4.3 amu^½ Å in mass-weighted distance, and give 0.52 eV to phonons, so the emission peaks at 1.83 eV. Of that relaxation, 0.21 eV is the correction for the cell's size, mostly for the ions' polarisation beyond it. The motion and its forces are only those within the cell. By the forces that set off that motion, the phonons' mean energy is 45 meV, and so the Huang–Rhys factor is 11. That makes the band 0.36 eV wide at half its height in the cold, and 0.43 eV at 300 K. The two states' parabolas cross 1.6 eV up, which is the classical barrier to capture without light. Any error in HSE06's gap passes into these energies.", "At a charge of +1 at least one starting structure didn't settle, or rearranged the whole cell, and is left out. Much of the conduction-band bottom lies on U, whose 5f levels r²SCAN misplaces, so the defect's levels are less sure than usual."]}, "run_times": {"this_property": ["Our DFT code, r²SCAN single point (20 atoms, 24 k-points): 41 s on 4 vCPUs (AMD EPYC).", "Our DFT code, HSE06 single point with band energies (20 atoms, 36 k-points, bands at 3 k-points): 5.5 min on 16 vCPUs (Intel Xeon).", "Our DFT code, r²SCAN single point with band energies (20 atoms, 54 k-points, bands at 4 k-points): 10 s on 4 vCPUs (AMD EPYC).", "Our DFT code, r²SCAN DFPT Γ-point phonons, permittivity and Born charges with their ground state (20 atoms, 54 k-points, 96-point k-mesh for the field's response in a reduced basis): 18 min on 16 vCPUs (Intel Xeon).", "pydefect, finite-size charge corrections, 18 runs: 2 to 3 s each on 4 vCPUs (AMD EPYC), summing to 44 s.", "Its runs, timed or not, include those on the perfect crystal, and any on an element, but not those behind its hull of competing phases."]}}